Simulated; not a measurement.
{"step": "CHCHC* → CHC* + CH*", "face": "Rh(111)", "about": "Part of a network of reactions for the thermal atomic layer deposition of Rh on itself. The slab was cut from the crystal at rev-vdW-DF2's lattice (a = 3.811 Å), and is 6.6 Å thick, with its lowest 50% of atoms held. In rev-vdW-DF2's tests of this slab with Cl, CO and an adatom, a finer k-mesh than the energies' moved an energy of adsorption by up to 0.01 eV (0.6%), a wider cell (where the site was the same) by 0.04 eV (2.1%), and more held layers by 0.06 eV (3.0%), where the percentages are of those energies' mean size. The clean slab has no moment in rev-vdW-DF2, but r²SCAN+rVV10 has a magnetic state that is 3 meV an atom lower, which isn't used.", "method": "Plane-wave PAW DFT in our DFT code. rev-vdW-DF2 made the structures and vibrations, from starts that learned potentials proposed, and r²SCAN+rVV10, optB88-vdW and RPBE are single points on those structures. optB88-vdW is close kin to rev-vdW-DF2, so their agreement shows little, and RPBE has no dispersion, so it binds large fragments too weakly. A star marks what is adsorbed. Each fragment is alone in its cell on a clean face, where a film that grows is crowded and rough. Energies are electronic, with no zero-point energy unless they say so. The slab is Rh64, with its lowest 32 atoms held, in a cell of 1.01 nm² by 22.5 Å, with a dipole correction. Its k-mesh is 2×2 shifted for structures and 3×3 shifted for energies, which are extrapolated from a Gaussian smearing of 0.2 eV. Each energy had a search for lower electronic states. rev-vdW-DF2's also tested for a magnet, and the other methods have spin only where it found one. Wavenumbers are with the slab held still, so by the reduced mass the stretch of a bond to one of its atoms is too low, by up to about half where that atom is much the lighter. Reactants and products are each at their lowest found, and apart, from runs that aren't among those timed here. Atoms count as bonded within 1.22 times the sum of their covalent radii plus 0.1 Å, and hollows of different stacking aren't told apart.", "search": "The learned potential PET-MAD began 18 scans and 40 guesses with the bonds half made, and refined the lowest, which it also tried at 24 other places. Another learned potential climbed from 32 copies of the lowest tops. DFT tried 2 of the lowest paths, and a lower one may exist. Moves between sites and conformers are taken to be faster than the step. One calculator jumped between all these structures, which is the likely cause of any warning on its trajectory's energy.", "known_errors": ["Against 15 barriers of small molecules on Ru, Rh, Ir and NiAl, derived from measurements (three are those of functionals that match molecular beams, one of them RPBE), the mean absolute error was 0.41 eV (46% of the mean size) in rev-vdW-DF2, 0.50 (55%) in r²SCAN+rVV10, 0.35 (39%) in optB88-vdW and 0.16 (18%) in RPBE. On average rev-vdW-DF2 put the 7 from the gas 0.56 eV (77%) too low, the 5 splittings on the surface 0.29 eV (31%) too low and the 3 recombinations 0.28 eV (22%) too high. In rev-vdW-DF2, 29 differences between them of over 0.2 eV (0.87 on average) were 58% off, and 86% had the right sign. So rev-vdW-DF2 missed our pass mark (0.2 eV and 25%, with differences under 50% off and 85% right in sign). RPBE met it. Trends between faces are barely tested. No measured case had a halogen, a precursor or a large ligand, or was on Mo or a silicide.", "A random 162 steps were searched again on PET-MAD alone, about three times as hard and from another seed. In rev-vdW-DF2 its top was over 0.1 eV lower (about 14% of a typical barrier) in 24, and that much higher in 11. Only 10 of the lower ones were converged saddles that lead to the products, and those were at most 0.5 eV lower.", "As a test of the program alone, VASP made r²SCAN+rVV10 single points on the same structures for 1099 steps of smaller fragments without spin. Its barriers differed from our DFT code's by a mean 0.004 eV (0.6% of their mean size), and by at most 0.03."], "outcome": "The top is a saddle that was converged on DFT's forces, with a negative curvature along its mode. DFT relaxations from its two sides gave the structures before and after it. Those could stop at 0.05 eV/Å, so either may be a shelf and no true minimum.", "top_above_the_reactants_eV": {"rev-vdW-DF2": 1.14, "r²SCAN+rVV10": 1.19, "optB88-vdW": 1.17, "RPBE": 1.18, "range": "0.05 eV, 4% of their mean size (0.05 eV without RPBE)"}, "reaction_energy_eV": {"rev-vdW-DF2": -0.07, "r²SCAN+rVV10": -0.16, "optB88-vdW": 0.0, "RPBE": -0.01, "range": "0.16 eV, of values near zero (0.16 eV without RPBE)", "signs": "too near zero to tell"}, "rates": {"about": "By transition-state theory, at kT/h over the highest in free energy of the top and the two sides, with no tunnelling, diffusion or count of equivalent paths. Where two fragments meet, a constant is per site, and is to be multiplied by both coverages. The adsorbate's atoms vibrate harmonically on a rigid slab, with imaginary modes and those under 50 cm⁻¹ raised to that, which understates the entropy of what is loosely bound.", "°C": [200, 300, 400], "forward": {"rev-vdW-DF2_zero_point_change_to_the_top_eV": -0.11, "rev-vdW-DF2_prefactor_over_the_top_at_300_°C_per_s": "1.3e+13", "log10_rate_constant_per_s": {"rev-vdW-DF2": [2.0, 4.1, 5.5], "r²SCAN+rVV10": [1.5, 3.6, 5.1], "optB88-vdW": [1.7, 3.8, 5.2], "RPBE": [1.6, 3.7, 5.2], "range": [0.5, 0.5, 0.4], "range_without_RPBE": [0.5, 0.5, 0.4]}}, "backward": {"rev-vdW-DF2_zero_point_change_to_the_top_eV": -0.01, "rev-vdW-DF2_prefactor_over_the_top_at_300_°C_per_s": "7.6e+12", "log10_rate_constant_per_s": {"rev-vdW-DF2": [0.1, 2.3, 3.9], "r²SCAN+rVV10": [-1.4, 1.2, 2.9], "optB88-vdW": [0.5, 2.7, 4.2], "RPBE": [0.3, 2.5, 4.1], "range": [1.9, 1.5, 1.3], "range_without_RPBE": [1.9, 1.5, 1.3]}}}, "in_rev-vdW-DF2": {"apart": {"CHCHC*": "C to 3 Rh; C to 1 Rh; C to 2 Rh", "CH*": "C to 3 Rh", "CHC*": "C to 3 Rh (×2)"}, "along_the_path": {"before": {"eV_against_the_top_on_the_structures_mesh": -1.12, "parting_C2–C4_Å": 1.43, "bonded": "C to 3 Rh; C to 1 Rh; C to 2 Rh"}, "top": {"eV_against_the_top_on_the_structures_mesh": 0.0, "parting_C2–C4_Å": 2.0, "bonded": "C to 3 Rh (×2); C to 1 Rh"}, "after": {"eV_against_the_top_on_the_structures_mesh": -0.99, "parting_C2–C4_Å": 3.24, "bonded": "C to 3 Rh (×3)"}}, "at_the_top": {"bonds_to_the_slab_Å": {"C1–Rh(s)": [1.96, 2.0, 2.16], "C2–Rh(s)": [2.06], "C4–Rh(s)": [1.97, 2.05, 2.07]}, "own_bonds_Å": {"C1–C2": 1.35, "C2–H3": 1.09, "C4–H5": 1.1}, "bader_charge_e": -0.58, "bader_charges_e": {"C1": -0.29, "C2": -0.16, "H3": 0.12, "C4": -0.35, "H5": 0.1}, "work_function_eV": {"clean": 5.43, "with_it": 4.93}, "d_band_centre_of_the_bonded_atoms_when_clean_eV": -1.77, "largest_move_of_a_slab_atom_Å": 0.14, "wavenumbers_cm-1": "486i 242 277 396 403 438 473 522 602 622 856 943 1336 2980 3137", "structure_Å": "C1 0.00 0.00 1.31; C2 -0.95 -0.63 2.05; H3 -1.42 -0.51 3.02; C4 -1.46 -2.43 1.36; H5 -1.70 -2.75 2.38; Rh(s) -1.61 -0.79 0.10; Rh(s) -0.16 1.58 0.10; Rh(s) 1.27 -0.82 0.06; Rh(s) -0.12 -3.16 0.10; Rh(s) -2.89 -3.16 0.08"}}, "run_times": ["a search for a fragment's poses with the learned potential PET-MAD (69 atoms): 176 s on 16 vCPUs (AMD EPYC).", "a search for a step's saddles with the learned potential PET-MAD (69 atoms): 501 s on 16 vCPUs (AMD EPYC).", "rev-vdW-DF2 search for a saddle and its ends in our DFT code, with the learned potential PET-MAD choosing the steps (69 atoms): 399 s on 16 vCPUs (AMD EPYC).", "rev-vdW-DF2 relaxation of a slab in our DFT code (64 atoms): 27 s on 16 vCPUs (AMD EPYC).", "rev-vdW-DF2 single point on a slab in our DFT code, with a search for lower electronic states, 3 runs (64 to 69 atoms): 21 to 254 s each on 16 vCPUs (AMD EPYC).", "r²SCAN+rVV10 single point on a slab in our DFT code, with a search for lower electronic states, 2 runs (64 to 69 atoms): 103 to 118 s each on 16 vCPUs (AMD EPYC).", "optB88-vdW single point on a slab in our DFT code, with a search for lower electronic states, 2 runs (64 to 69 atoms): 43 to 47 s each on 16 vCPUs (AMD EPYC).", "RPBE single point on a slab in our DFT code, with a search for lower electronic states, 2 runs (64 to 69 atoms): 26 to 32 s each on 16 vCPUs (AMD EPYC).", "searches for saddles and their ends with a learned potential, and not DFT (69 atoms): 10 s on one shared H100.", "rev-vdW-DF2 force constants of an adsorbate by finite differences in our DFT code (69 atoms): 396 s on 16 vCPUs (AMD EPYC)."]}